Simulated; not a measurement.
{"formula": "TiPd5Cu2", "space_group": "I4/mmm", "property": "electric field gradients and quadrupole couplings", "method": {"name": "r²SCAN", "program": "our DFT code", "known_error": "In our tests on 74 crystals, 83 quadrupole couplings of various elements lay typically 10% from the measured ones, and within 25% four times in five, though small ones can be far off."}, "notes": ["The gradients are for atoms at rest. Vzz is the tensor's principal value of largest size. A coupling is the size of eQVzz/h, for the isotope's tabulated quadrupole moment Q (Stone, IAEA, INDC(NDS)-0833, 2021). A site's number counts its element's sites in the structure's order."], "caution": "Some of these results are doubtful; see the notes after them.", "structure": {"cell": {"a": 3.971, "c": 14.224}, "sites": [["Ti", "2a", 0, 0, 0], ["Pd", "2b", 0, 0, 0.5], ["Pd", "8g", 0, 0.5, 0.1308], ["Cu", "4e", 0, 0, 0.2506]], "relaxed_in": "r²SCAN", "starting_structure": "a guess, made by putting other elements into a known structure and scaling its cell"}, "values": {"sites": {"Ti": {"Vzz_1e21_V_per_m2": -0.78, "asymmetry": 0.0, "isotope": "49Ti", "quadrupole_coupling_size_MHz": 4.64, "highest_NQR_line_MHz": 0.994}, "Pd1": {"Vzz_1e21_V_per_m2": -8.24, "asymmetry": 0.0, "isotope": "105Pd", "quadrupole_coupling_size_MHz": 131, "highest_NQR_line_MHz": 39.4}, "Pd2": {"Vzz_1e21_V_per_m2": -6.07, "asymmetry": 0.48, "isotope": "105Pd", "quadrupole_coupling_size_MHz": 96.9, "highest_NQR_line_MHz": 27.9}, "Cu": {"Vzz_1e21_V_per_m2": 0.19, "asymmetry": 0.0, "Vzz_axis": "along c", "isotope": "63Cu", "quadrupole_coupling_size_MHz": 0.99, "highest_NQR_line_MHz": 0.495}}}, "ground_state": {"method": "r²SCAN", "program": "our DFT code", "energy_above_hull_meV_per_atom": 0, "magnetic_order": "none"}, "notes_on_the_results": {"notes": ["At Cu, a coarser mesh of k-points changes the gradient by 8%.", "By Löwdin's projections, Cu's d orbitals hold 9.78 electrons, and dxy + dx²−y² − (dxz + dyz)/2 − dz² is +0.02, with z along the axis of Vzz. These counts move charge from anions to cations, so they compare only between sites with like neighbours, and to about 0.03 electron. A positive imbalance makes Vzz more positive, but uneven p orbitals, which aren't counted, often outweigh it.", "The gradient at Pd1 and Pd2 is what is left of large parts that cancel. In our repeats of gradients over 0.3 × 10²¹ V/m² that passed our other checks, our DFT code's and VASP's sizes differed by over a quarter at 3 of 36 sites of Pd and 12 of 55 of Pt.", "At Ti, Pd1 and Pd2, a coarser mesh of k-points may change the gradient by up to a quarter, or by 0.04 × 10²¹ V/m² where it is small."]}, "run_times": {"this_property": ["Our DFT code, r²SCAN single point with electric field gradients (8 atoms, 3,888 k-points): 23 s on 16 vCPUs (AMD EPYC).", "Our DFT code, r²SCAN single point with electric field gradients (8 atoms, 1,728 k-points): 39 s on 4 vCPUs (AMD EPYC).", "Our DFT code, r²SCAN single point (8 atoms, 800 k-points): 27 s on 4 vCPUs (Intel Xeon).", "Together these used 11 vCPU-minutes."]}}